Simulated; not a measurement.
{"formula": "FeCu5", "space_group": "Amm2", "property": "relaxed structure and formation energy", "method": {"name": "r²SCAN", "program": "dft", "known_error": "On magnetic metals in our tests, it missed measured formation enthalpies by 0.08 eV per atom and volumes by 2% on average. Its competing phases and elements may have used any of our builds. Put on one zero, their energies agreed within 0.13 meV per atom in nine of ten, but about one magnetic run in fifty ended in another state."}, "notes": ["A learned potential took the relaxation's first steps, and DFT finished it. No distortion of lower symmetry was looked for, except any that an order of spins or orbitals brings, so the crystal may be unstable against one.", "The hull is built from a list of measured and predicted phases of these elements, in the same method. Most of those were relaxed by a learned potential and then loosely by DFT, which in a few left the potential's cell as it was.", "In our tests the cohesive energies of 22 transition metals missed by 0.4 eV per atom on average, and a compound carries its elements' errors in proportion.", "The states at the Fermi level are averaged over about 0.1 eV.", "A label such as Cu1 counts that element's sites, in the structure's order.", "The formation energy is relative to ferromagnetic bcc Fe and fcc Cu.", "Our list of phases has no other structure of this formula, so none was compared.", "r²SCAN puts the magnetic metals Cr, Fe and Co too low in energy beside many of their compounds, so one that has been made can seem unstable, most of all where that element is among its competing phases. In our tests, the formation energies of CoSb, Co₂P, Zr₂Co, HfCo₂, FeGe, FeSi and Cr₃Si lay about 0.1 to 0.2 eV per atom above measured ones, but those of Pt's alloys with Cr or Fe (CrPt₃, FePt, FePt₃ and Fe₃Pt) lay about as far below.", "r²SCAN can give a metal moments that are too large, or that the real one lacks, and can choose the wrong order."], "values": {"formation_energy_eV_per_atom": 0.098, "energy_above_hull_meV_per_atom": 98, "cohesive_energy_eV_per_atom": 3.92, "band_gap_eV": 0.0, "states_at_fermi_level_per_eV_per_atom": 0.49, "unenhanced_sommerfeld_coefficient_mJ_per_K2_per_mol_of_atoms": 1.15, "density_g_per_cm3": 8.91, "volume_Å3_per_atom": 11.6, "magnetic_order": "antiferromagnetic", "kind_of_order_is_decided_in_this_method": true, "net_moment_μB_per_formula_unit": 0.0, "dimensions_of_bonding": 3, "is_polar": true, "nearest_neighbours_Å": {"Cu–Cu": 2.49, "Fe–Fe": 2.49}, "neighbours": {"Fe": "2 Fe at 2.49 Å and 10 Cu (2 at 2.54, 4 at 2.56 and 4 at 2.57 Å) [anticuboctahedron]", "Cu1": "10 Cu at 2.49 to 2.56 Å and 2 Fe at 2.56 Å [anticuboctahedron]", "Cu2": "10 Cu at 2.49 to 2.56 Å and 2 Fe at 2.56 Å [anticuboctahedron]", "Cu3": "10 Cu (2 at 2.49, 2 at 2.54 and 6 at 2.56 Å) and 2 Fe at 2.54 Å [anticuboctahedron]", "Cu4": "8 Cu at 2.49 to 2.56 Å and 4 Fe at 2.57 Å [anticuboctahedron]", "Cu5": "12 Cu at 2.49 to 2.56 Å [anticuboctahedron]"}, "lowest_mixture_of_other_formulas": [{"formula": "Cu", "share_of_atoms": 0.833}, {"formula": "Fe", "share_of_atoms": 0.167}], "energy_above_that_mixture_meV_per_atom": 98}, "structure": {"cell": {"a": 4.189, "b": 2.495, "c": 13.321}, "sites": [["Fe", "2a", 0, 0, 0], ["Cu", "2a", 0, 0, 0.3322], ["Cu", "2a", 0, 0, 0.6674], ["Cu", "2b", 0.5, 0, 0.1082], ["Cu", "2b", 0.5, 0, 0.44], ["Cu", "2b", 0.5, 0, 0.7746]], "relaxed_in": "r²SCAN", "before_relaxation": {"source": "a calculated one from the Alexandria database", "space_group": "Amm2", "cell": {"a": 4.228, "b": 2.521, "c": 13.462}, "sites": [["Fe", "2a", 0, 0, 0], ["Cu", "2a", 0, 0, 0.3331], ["Cu", "2a", 0, 0, 0.6668], ["Cu", "2b", 0.5, 0, 0.1087], ["Cu", "2b", 0.5, 0, 0.4417], ["Cu", "2b", 0.5, 0, 0.7755]]}}, "run_times": {"relaxation_and_ground_state": ["The learned potential PET-OMat, first guess at the structure, which DFT may not use (6 atoms): 8 s on 4 vCPUs (Intel Xeon).", "r²SCAN single point, 10 runs: from 17 s (6 atoms, 120 k-points, spin-polarised) to 75 s (6 atoms, 1,280 k-points, spin-polarised) on 4 vCPUs (Intel Xeon), summing to 7.3 min.", "r²SCAN single point, 8 runs (spin-polarised): from 34 s (12 atoms, 240 k-points, light settings) to 2.6 min (24 atoms, 320 k-points) on 16 vCPUs (Intel Xeon), summing to 10 min.", "r²SCAN relaxation, 5 runs (spin-polarised): from 27 s (6 atoms, 560 k-points, 5 steps) to 3.5 min (24 atoms, 144 k-points, 5 steps) on 16 vCPUs (Intel Xeon), summing to 8.3 min.", "r²SCAN single point with band energies (12 atoms, 640 k-points, bands at 302 k-points, spin-polarised): 1.9 min on 16 vCPUs (Intel Xeon).", "Together these used 5.9 vCPU-hours."]}}